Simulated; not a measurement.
{"formula": "YCu2Al9", "space_group": "I4_1/amd", "property": "Bader charges", "method": {"name": "r²SCAN, with Bader's analysis of the density", "program": "our DFT code", "known_error": "In our tests on over 100 crystals, our DFT code's and VASP's mean charges of an element differed by 0.01 e in the median, and by about 0.3 e at most, in perchlorates, where our DFT code's match a calculation with all the electrons."}, "notes": ["Sites are numbered by element in the order of the structure's list, and are given only where an element's atoms differ by 0.05 e or more.", "A Bader charge is not an oxidation state: in a salt it's usually smaller, and in an alloy it also counts how the atoms share the space.", "Our own script averages the atoms' charges, and gives any maximum of the density on a bond between two like atoms of a non-metal or metalloid to those atoms.", "Electrons between the atoms, as in an electride, count as an atom's unless the density has a maximum there."], "values": {"mean_charges_e": {"Y": 1.6, "Cu": -1.96, "Al": 0.26}, "charges_of_unlike_sites_e": {"Al1": 0.46, "Al2": 0.23}, "mean_basin_volumes_Å3": {"Y": 17.2, "Cu": 21.1, "Al": 15.2}}, "structure": {"origin_choice": 2, "cell": {"a": 10.61, "c": 6.982}, "sites": [["Y", "4a", 0, 0.75, 0.125], ["Cu", "8d", 0, 0, 0.5], ["Al", "4b", 0, 0.25, 0.375], ["Al", "32i", 0.1223, 0.0503, 0.1829]], "relaxed_in": "r²SCAN", "starting_structure": "a calculated one from the Alexandria database"}, "ground_state": {"method": "r²SCAN", "program": "our DFT code", "energy_above_hull_meV_per_atom": 87, "magnetic_order": "none"}, "run_times": {"this_property": ["Our DFT code, r²SCAN single point with Bader charges (24 atoms, 256 k-points): 20 s on 16 vCPUs (AMD EPYC)."]}}